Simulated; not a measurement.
{"material": "Pm-3m NiAl(110) on I4₁/amd YSi₂(001)", "family": "joints between two conductors", "design": {"substrate": "YSi2", "film": "NiAl", "fit": 1}, "method": "One abrupt interface between two stoichiometric slabs in vacuum, at 0 K, with the film strained to the substrate. Indices are on the axes of each space group's standard setting. Each crystal was relaxed beforehand in r²SCAN+rVV10 in VASP. The learned potential PET-MAD ranked its faces and endings, and with D3 chose the arrangement, and but for magnetic metals and some other magnets set the film's thinning and inner displacements and each slab's far face, which DFT holds as they are. r²SCAN+rVV10 in our DFT code (PAW, 480 eV, dipole correction) relaxed up to 6 Å on each side of the interface, and the same atoms of each slab alone, for up to three pairs of endings. The values are those of the pair with the highest work of separation less the cost of its two cuts, which is the potential's less what the bare slabs gain in DFT.", "check_against_measurements": {"summary": "The works were compared with published values for 30 pairs. The 6 pairs of solid elements, whose values rest on estimated surface energies, were 0.27 J/m² off (root mean square), but the 24 of a metal on a carbide, nitride or boride, mostly measured as liquid drops and then raised by 28% (the median by which the solid metals' calculated surface energies exceed their liquids' measured surface tensions), were 1.3 J/m² too high on average, and their differences hardly beat predicting none (1.15 against 1.26 J/m²). The work functions of 41 faces, nearly all of elements, were 0.31 eV off, and 0.11 eV too low on average. Works between other compounds, and the distance, are unchecked. About a fifth of the library was added after this comparison: most of its magnets, ordered alloys and semimetals, every crystal of over 24 atoms, and those with Pr, Nd or a noble gas.", "properties": {"work of separation": {"bar": "missed, with an error in a change of 1.18 J/m², against a bar of 0.45 and 1.44 for predicting no change", "least_change_taken_as_resolved": "1.45 J/m²"}, "contact potential": {"bar": "missed, with an error in a change of 0.41 eV, against a bar of 0.30 and 0.82 for predicting no change", "least_change_taken_as_resolved": "0.45 eV"}}}, "warnings": ["Nothing tests how far the two crystals would react in time, or whether this interface could be grown. Other faces, endings or oxygen contents can give very different values."], "substrate": {"formula": "YSi2", "space_group": "I4_1/amd", "lattice_lengths_A": [3.953, 3.953, 14.593], "face": "(001)", "cells_in_the_ending": 1, "outer_planes_before_relaxing": "Si, Y at 1.2 Å, Si at 2.4 Å", "on_the_relaxed_bare_face": "each element's outermost atom lies at a depth of 0.0 Å for Si and 1.1 Å for Y", "bare_work_function_eV": 4.53}, "film": {"formula": "NiAl", "space_group": "Pm-3m", "lattice_lengths_A": [2.857, 2.857, 2.857], "face": "(110)", "cells_in_the_ending": 1, "outer_planes_before_relaxing": "NiAl, NiAl at 2.0 Å", "on_the_relaxed_bare_face": "each element's outermost atom lies at a depth of 0.0 Å for Al and 0.2 Å for Ni", "note": "The lattice lengths are the unstrained crystal's, and the bare levels the strained film's.", "bare_work_function_eV": 4.89}, "fit": "4 cells of NiAl(110) on 3 of YSi₂(001), with [001] along [1-10], in 46.9 Å² and 84 atoms; the film is strained by +3.8% and −2.2% in the plane and +0.8% along its normal", "values": {"work_of_separation_J_per_m2": 2.5, "shortest_distance_across_A": 2.28, "contact_potential_eV": 0.35}, "standard_errors": {}, "definitions": {"work_of_separation_J_per_m2": "The energy to part the interface into two relaxed slabs, with the film still strained.", "shortest_distance_across_A": "The shortest distance between an atom of the substrate and one of the film.", "contact_potential_eV": "The film's work function less the substrate's, on the bare faces that join."}, "search": ["the learned potential PET-MAD, with D3's dispersion, relaxed 32 placings, and has a work of separation of 2.47 J/m² for this one", "YSi₂ ends, before relaxing and in one cell of its face, in Si, Y at 1.2 Å, Si at 2.4 Å", "NiAl ends, before relaxing and in one cell of its face, in NiAl, NiAl at 2.0 Å"], "other_endings": [], "bonding": "shortest distance across 2.28 Å (Ni–Si, the film's atom first); contacts within 1.17 times their covalent radii and 0.7 Å of both atoms' shortest: Ni–Si 12.8 per nm² at 2.28–2.35 Å, Al–Si 8.5 per nm² at 2.37–2.66 Å, Al–Y 4.3 per nm² at 3.25 Å", "structure": {"cell_A": [[3.953, 3.953, 0.0], [-7.905, 3.953, 0.0], [0.0, 0.0, 38.4]], "symbols": "Si Y Si Si Y Si Si Y Si Si Y Si Si Y Si Si Y Si Si Y Si Si Y Si Si Y Si Si Y Si Si Y Si Si Y Si Ni Al Ni Al Ni Al Ni Al Ni Al Ni Al Ni Al Ni Al Ni Al Ni Al Ni Al Ni Al Ni Al Ni Al Ni Al Ni Al Ni Al Ni Al Ni Al Ni Al Ni Al Ni Al Ni Al Ni Al", "substrate_atoms": 36, "positions_from_the_learned_potential_A": [[-1.97, 3.95, 6.69], [-3.95, 5.93, 7.79], [-1.97, 3.95, 8.98], [-1.97, 5.93, 10.23], [-3.95, 3.95, 11.42], [-1.98, 5.93, 12.54], [-3.95, 5.93, 13.79], [-1.98, 3.96, 14.93], [-3.91, 5.84, 16.16], [-3.97, 3.95, 17.56], [-1.99, 5.92, 18.83], [-3.97, 3.94, 19.9], [-5.93, 3.95, 6.69], [0.0, 1.97, 7.79], [-5.93, 3.95, 8.98], [-5.93, 5.93, 10.23], [-3.95, 7.9, 11.42], [1.98, 1.98, 12.54], [0.0, 1.98, 13.79], [-5.93, 3.95, 14.94], [0.0, 1.98, 16.1], [-3.92, 7.87, 17.29], [-5.93, 5.91, 18.38], [-0.17, 0.15, 19.55], [1.98, 3.95, 6.69], [0.0, 5.93, 7.79], [1.98, 3.95, 8.98], [-1.97, 1.97, 10.23], [-0.0, 3.95, 11.42], [-1.98, 1.98, 12.54], [-3.95, 1.98, 13.79], [1.98, 3.95, 14.94], [-3.99, 2.06, 16.15], [-0.05, 3.99, 17.29], [-1.99, 2.0, 18.38], [0.16, 3.81, 19.55], [0.47, 5.42, 31.6], [-2.0, 5.92, 31.71], [-4.96, 2.95, 29.6], [-0.52, 4.44, 29.65], [0.47, 5.42, 27.62], [-2.0, 5.92, 27.61], [-4.96, 2.95, 25.64], [-0.5, 4.42, 25.59], [0.5, 5.43, 23.58], [-2.0, 5.92, 23.67], [-4.95, 2.97, 21.71], [-0.63, 4.55, 21.66], [-4.47, 6.41, 31.6], [0.97, 2.95, 31.71], [1.96, 3.94, 29.6], [-5.46, 5.42, 29.65], [-4.47, 6.41, 27.62], [0.97, 2.95, 27.61], [1.96, 3.94, 25.48], [-5.47, 5.44, 25.6], [-4.49, 6.41, 23.58], [0.95, 2.97, 23.37], [1.97, 3.94, 21.01], [-5.48, 5.44, 21.54], [-1.5, 3.45, 31.6], [-3.97, 3.94, 31.71], [-2.99, 4.93, 29.6], [-2.49, 2.46, 29.65], [-1.51, 3.45, 27.62], [-3.98, 3.94, 27.61], [-2.98, 4.93, 25.64], [-2.48, 2.45, 25.6], [-1.51, 3.43, 23.58], [-3.97, 3.94, 23.67], [-3.0, 4.92, 21.71], [-2.47, 2.44, 21.53], [-6.44, 4.43, 31.6], [-1.01, 0.98, 31.71], [-0.02, 1.96, 29.6], [-3.48, 7.4, 29.65], [-6.45, 4.44, 27.62], [-1.01, 0.98, 27.61], [-0.02, 1.97, 25.48], [-3.49, 7.41, 25.59], [-6.43, 4.46, 23.58], [-1.0, 0.97, 23.38], [-0.02, 1.98, 21.01], [-3.37, 7.29, 21.66]], "relaxed_positions_A": [[-1.97, 3.95, 6.69], [-3.95, 5.93, 7.79], [-1.97, 3.95, 8.98], [-1.97, 5.93, 10.23], [-3.95, 3.95, 11.42], [-1.98, 5.93, 12.54], [-3.95, 5.93, 13.79], [-1.98, 3.96, 14.93], [-3.91, 5.82, 16.17], [-3.96, 3.95, 17.6], [-1.99, 5.93, 18.74], [-3.97, 3.95, 19.91], [-5.93, 3.95, 6.69], [0.0, 1.97, 7.79], [-5.93, 3.95, 8.98], [-5.93, 5.93, 10.23], [-3.95, 7.9, 11.42], [1.98, 1.98, 12.54], [0.0, 1.98, 13.79], [-5.93, 3.95, 14.93], [-0.0, 1.98, 16.11], [-3.92, 7.86, 17.29], [-5.95, 5.92, 18.35], [-0.19, 0.16, 19.56], [1.98, 3.95, 6.69], [0.0, 5.93, 7.79], [1.98, 3.95, 8.98], [-1.97, 1.97, 10.23], [0.0, 3.95, 11.42], [-1.98, 1.98, 12.54], [-3.95, 1.98, 13.79], [1.97, 3.95, 14.92], [-4.01, 2.08, 16.17], [-0.04, 4.0, 17.29], [-1.97, 1.99, 18.35], [0.17, 3.79, 19.56], [0.48, 5.42, 31.62], [-1.99, 5.92, 31.74], [-4.96, 2.96, 29.63], [-0.51, 4.44, 29.68], [0.48, 5.43, 27.65], [-1.99, 5.92, 27.63], [-4.96, 2.95, 25.66], [-0.5, 4.42, 25.61], [0.5, 5.44, 23.59], [-1.99, 5.92, 23.69], [-4.94, 2.96, 21.72], [-0.63, 4.55, 21.66], [-4.46, 6.41, 31.62], [0.97, 2.96, 31.74], [1.96, 3.94, 29.63], [-5.45, 5.43, 29.68], [-4.47, 6.42, 27.65], [0.97, 2.96, 27.63], [1.96, 3.94, 25.5], [-5.47, 5.44, 25.62], [-4.48, 6.4, 23.59], [0.96, 2.97, 23.4], [1.97, 3.95, 21.02], [-5.46, 5.44, 21.53], [-1.5, 3.45, 31.62], [-3.97, 3.94, 31.74], [-2.98, 4.93, 29.63], [-2.49, 2.46, 29.68], [-1.5, 3.45, 27.65], [-3.97, 3.94, 27.63], [-2.98, 4.94, 25.66], [-2.47, 2.45, 25.62], [-1.51, 3.42, 23.58], [-3.97, 3.94, 23.68], [-3.0, 4.92, 21.72], [-2.48, 2.45, 21.53], [-6.44, 4.44, 31.62], [-1.0, 0.98, 31.74], [-0.02, 1.97, 29.63], [-3.48, 7.4, 29.68], [-6.44, 4.44, 27.65], [-1.01, 0.98, 27.63], [-0.02, 1.97, 25.5], [-3.49, 7.42, 25.61], [-6.43, 4.46, 23.58], [-0.99, 0.97, 23.4], [-0.01, 1.98, 21.03], [-3.36, 7.29, 21.66]], "largest_force_eV_per_A": 0.013}, "run_times": ["structure search with the learned potential PET-MAD and D3 (84 atoms): 158 s on 16 vCPUs (AMD EPYC).", "r²SCAN+rVV10 relaxation of a slab in our DFT code, 3 runs (36 to 84 atoms): 49 to 131 s each on 16 vCPUs (AMD EPYC, Intel Xeon).", "r²SCAN+rVV10 single point of a slab in our DFT code, 3 runs (36 to 84 atoms): 34 to 132 s each on 16 vCPUs (AMD EPYC)."]}